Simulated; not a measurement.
{"series": "Wet etching by H₂SO₅, as an oxidant, with 3 further water molecules: Ge–SiH₃, with OH or SiH₃ on the centre", "what_changes": "the number of SiH₃ groups on the centre", "about": "These values are gathered from the members' own records, and the series may have further members that aren't given here. A pair of members is compared in the methods that have both. The methods disagree on it if two put it in opposite orders, each by more than any stated margin, and it's otherwise too close to tell if one is within that margin. Signs are counted likewise. A percentage is null where the mean size is within the margin. Agreement between methods doesn't show that they're right.", "quantities": [{"quantity": "the free-energy barrier at 25 °C, in kJ/mol, as the largest rise from the separate reactants, their complex or an intermediate", "methods_and_checks": ["Each cluster is a free molecule, whose name gives the bond that breaks after a dash, or as atoms 1 and 2 of its SMILES, and one step's rate isn't a film's etch rate. The functionals' values are def2-TZVPD single points by PySCF 2.15.1, in SMD water unless another continuum is named, on B3LYP-D4's structures, which a learned potential proposed, and with B3LYP-D4's vibrations. Any CCSD(T) is Psi4 1.11's DLPNO, with MP2's correction to the basis limit and ωB97M-V's solvation. The separate reactants are the cluster alone, and the etchant with its waters, each at 1 mol/L but for water, which is pure. Every method's barrier is along the path whose top is the lowest found by ωB97M-V, though it may start from a minimum beside that path, and every method's highest free energy is on that same path, which needn't be the lowest by the other methods. These calculations missed their check against measurements. ωB97M-V's barriers are 13 kJ/mol (17%) off on average for molecules in water, and order 49 of 53 clearly different pairs rightly, but its differences are about as far off as the measured ones are large. Against films' etch rates it's 27 kJ/mol (30%) off for Si, Ge and their compounds, and 44 (54%) too low for metals' oxides. It orders only 24 of 35 clear pairs of films rightly, and wrongly makes nitride faster than silica in dilute HF, and Ge slower than Si in H₂O₂.", "In our oxidations by peroxides, ωB97M-V is on average 14 kJ/mol (about 12% of the barrier) above CCSD(T) at 100 highest saddles whose O–O is over 1.7 Å, by up to 49, but on average level with it at 292 shorter ones. So a barrier with a long O–O is probably too high, and its choice between two mechanisms with unlike O–O lengths is unreliable.", "The products' complex is the lowest oxidised form that was found, which may lie further steps beyond the last saddle.", "The etchant's parts start together, and the cost of bringing them together from a dilute bath is left out."], "members": [{"member": "Ge(OH)₃–SiH₃", "note": "Oxidation in several steps. Its zero leaves out the coming together of HSO₅⁻ and H₃O⁺ from a dilute bath, whose free energy is +20 kJ/mol by ωB97M-V at 1 mol/L, from three waters round each.", "ωB97M-V": 70.1, "PBE0-D3(BJ)": 66.1, "r²SCAN-D4": 59.6, "LC-ωPBE-D3(BJ)": 81.1, "ωB97M-V in C-PCM": 74.4}, {"member": "Ge(SiH₃)₂(OH)–SiH₃", "note": "Oxidation in one step. Its zero leaves out the coming together of HSO₅⁻ and H₃O⁺ from a dilute bath, whose free energy is +20 kJ/mol by ωB97M-V at 1 mol/L, from three waters round each.", "ωB97M-V": 77.3, "PBE0-D3(BJ)": 67.5, "r²SCAN-D4": 48.3, "LC-ωPBE-D3(BJ)": 93.5, "ωB97M-V in C-PCM": 83.3}], "agreement": {"margin": 4.0, "all methods": {"on_each_member's_sign": {"agree": 2, "disagree": 0}, "on_each_pair's_order": {"agree": 0, "disagree": 1}}, "PBE0-D3(BJ) against ωB97M-V": {"on_each_member's_sign": {"agree": 2, "disagree": 0}, "on_each_pair's_order": {"agree": 0, "disagree": 0, "too_close_to_tell": 1}, "mean_difference": -6.9, "mean_absolute_difference_as_percent_of_the_mean_size": 9.4, "mean_absolute_difference_in_changes_between_members_as_percent_of_their_mean_size": 80.6}, "r²SCAN-D4 against ωB97M-V": {"on_each_member's_sign": {"agree": 2, "disagree": 0}, "on_each_pair's_order": {"agree": 0, "disagree": 1}, "mean_difference": -19.7, "mean_absolute_difference_as_percent_of_the_mean_size": 26.8, "mean_absolute_difference_in_changes_between_members_as_percent_of_their_mean_size": 256.9}, "LC-ωPBE-D3(BJ) against ωB97M-V": {"on_each_member's_sign": {"agree": 2, "disagree": 0}, "on_each_pair's_order": {"agree": 1, "disagree": 0}, "mean_difference": 13.6, "mean_absolute_difference_as_percent_of_the_mean_size": 18.5, "mean_absolute_difference_in_changes_between_members_as_percent_of_their_mean_size": 72.2}, "ωB97M-V in C-PCM against ωB97M-V": {"on_each_member's_sign": {"agree": 2, "disagree": 0}, "on_each_pair's_order": {"agree": 1, "disagree": 0}, "mean_difference": 5.15, "mean_absolute_difference_as_percent_of_the_mean_size": 7.0, "mean_absolute_difference_in_changes_between_members_as_percent_of_their_mean_size": 23.6}}}, {"quantity": "the path's highest free energy above the separate reactants at 25 °C, in kJ/mol", "methods_and_checks": ["Each cluster is a free molecule, whose name gives the bond that breaks after a dash, or as atoms 1 and 2 of its SMILES, and one step's rate isn't a film's etch rate. The functionals' values are def2-TZVPD single points by PySCF 2.15.1, in SMD water unless another continuum is named, on B3LYP-D4's structures, which a learned potential proposed, and with B3LYP-D4's vibrations. Any CCSD(T) is Psi4 1.11's DLPNO, with MP2's correction to the basis limit and ωB97M-V's solvation. The separate reactants are the cluster alone, and the etchant with its waters, each at 1 mol/L but for water, which is pure. Every method's barrier is along the path whose top is the lowest found by ωB97M-V, though it may start from a minimum beside that path, and every method's highest free energy is on that same path, which needn't be the lowest by the other methods. These calculations missed their check against measurements. ωB97M-V's barriers are 13 kJ/mol (17%) off on average for molecules in water, and order 49 of 53 clearly different pairs rightly, but its differences are about as far off as the measured ones are large. Against films' etch rates it's 27 kJ/mol (30%) off for Si, Ge and their compounds, and 44 (54%) too low for metals' oxides. It orders only 24 of 35 clear pairs of films rightly, and wrongly makes nitride faster than silica in dilute HF, and Ge slower than Si in H₂O₂.", "In our oxidations by peroxides, ωB97M-V is on average 14 kJ/mol (about 12% of the barrier) above CCSD(T) at 100 highest saddles whose O–O is over 1.7 Å, by up to 49, but on average level with it at 292 shorter ones. So a barrier with a long O–O is probably too high, and its choice between two mechanisms with unlike O–O lengths is unreliable.", "The products' complex is the lowest oxidised form that was found, which may lie further steps beyond the last saddle.", "The etchant's parts start together, and the cost of bringing them together from a dilute bath is left out."], "members": [{"member": "Ge(OH)₃–SiH₃", "ωB97M-V": 70.1, "PBE0-D3(BJ)": 66.1, "r²SCAN-D4": 59.6, "LC-ωPBE-D3(BJ)": 81.1, "ωB97M-V in C-PCM": 74.4}, {"member": "Ge(SiH₃)₂(OH)–SiH₃", "ωB97M-V": 77.3, "PBE0-D3(BJ)": 67.5, "r²SCAN-D4": 48.3, "LC-ωPBE-D3(BJ)": 93.5, "ωB97M-V in C-PCM": 83.3}], "agreement": {"margin": 4.0, "all methods": {"on_each_member's_sign": {"agree": 2, "disagree": 0}, "on_each_pair's_order": {"agree": 0, "disagree": 1}}, "PBE0-D3(BJ) against ωB97M-V": {"on_each_member's_sign": {"agree": 2, "disagree": 0}, "on_each_pair's_order": {"agree": 0, "disagree": 0, "too_close_to_tell": 1}, "mean_difference": -6.9, "mean_absolute_difference_as_percent_of_the_mean_size": 9.4, "mean_absolute_difference_in_changes_between_members_as_percent_of_their_mean_size": 80.6}, "r²SCAN-D4 against ωB97M-V": {"on_each_member's_sign": {"agree": 2, "disagree": 0}, "on_each_pair's_order": {"agree": 0, "disagree": 1}, "mean_difference": -19.7, "mean_absolute_difference_as_percent_of_the_mean_size": 26.8, "mean_absolute_difference_in_changes_between_members_as_percent_of_their_mean_size": 256.9}, "LC-ωPBE-D3(BJ) against ωB97M-V": {"on_each_member's_sign": {"agree": 2, "disagree": 0}, "on_each_pair's_order": {"agree": 1, "disagree": 0}, "mean_difference": 13.6, "mean_absolute_difference_as_percent_of_the_mean_size": 18.5, "mean_absolute_difference_in_changes_between_members_as_percent_of_their_mean_size": 72.2}, "ωB97M-V in C-PCM against ωB97M-V": {"on_each_member's_sign": {"agree": 2, "disagree": 0}, "on_each_pair's_order": {"agree": 1, "disagree": 0}, "mean_difference": 5.15, "mean_absolute_difference_as_percent_of_the_mean_size": 7.0, "mean_absolute_difference_in_changes_between_members_as_percent_of_their_mean_size": 23.6}}}, {"quantity": "the free energy of the whole reaction with the neutral reagent, between separate molecules with no explicit water at 25 °C, in kJ/mol", "methods_and_checks": ["Each cluster is a free molecule, whose name gives the bond that breaks after a dash, or as atoms 1 and 2 of its SMILES, and one step's rate isn't a film's etch rate. The functionals' values are def2-TZVPD single points by PySCF 2.15.1, in SMD water unless another continuum is named, on B3LYP-D4's structures, which a learned potential proposed, and with B3LYP-D4's vibrations. Any CCSD(T) is Psi4 1.11's DLPNO, with MP2's correction to the basis limit and ωB97M-V's solvation. The separate reactants are the cluster alone, and the etchant with its waters, each at 1 mol/L but for water, which is pure.", "Against eight measured equilibria, ωB97M-V's net reactions are 28 kJ/mol (109%) too favourable for the four in which HF replaces a borate's OH, and 6 (47%) off on average for the rest."], "members": [{"member": "Ge(OH)₃–SiH₃", "ωB97M-V": -467.0, "PBE0-D3(BJ)": -447.0, "r²SCAN-D4": -451.5, "LC-ωPBE-D3(BJ)": -467.0, "CCSD(T)": -474.2, "ωB97M-V in C-PCM": -469.0}, {"member": "Ge(SiH₃)(OH)₂–SiH₃", "ωB97M-V": -478.7, "PBE0-D3(BJ)": -456.8, "r²SCAN-D4": -463.4, "LC-ωPBE-D3(BJ)": -475.3, "CCSD(T)": -485.1, "ωB97M-V in C-PCM": -478.3}, {"member": "Ge(SiH₃)₂(OH)–SiH₃", "ωB97M-V": -462.9, "PBE0-D3(BJ)": -439.7, "r²SCAN-D4": -445.2, "LC-ωPBE-D3(BJ)": -458.7, "CCSD(T)": -466.7, "ωB97M-V in C-PCM": -462.1}], "agreement": {"margin": 4.0, "all methods": {"on_each_member's_sign": {"agree": 3, "disagree": 0}, "on_each_pair's_order": {"agree": 3, "disagree": 0}}, "PBE0-D3(BJ) against ωB97M-V": {"on_each_member's_sign": {"agree": 3, "disagree": 0}, "on_each_pair's_order": {"agree": 3, "disagree": 0}, "mean_difference": 21.7, "mean_absolute_difference_as_percent_of_the_mean_size": 4.6, "mean_absolute_difference_in_changes_between_members_as_percent_of_their_mean_size": 20.3}, "r²SCAN-D4 against ωB97M-V": {"on_each_member's_sign": {"agree": 3, "disagree": 0}, "on_each_pair's_order": {"agree": 3, "disagree": 0}, "mean_difference": 16.2, "mean_absolute_difference_as_percent_of_the_mean_size": 3.4, "mean_absolute_difference_in_changes_between_members_as_percent_of_their_mean_size": 15.2}, "LC-ωPBE-D3(BJ) against ωB97M-V": {"on_each_member's_sign": {"agree": 3, "disagree": 0}, "on_each_pair's_order": {"agree": 3, "disagree": 0}, "mean_difference": 2.53, "mean_absolute_difference_as_percent_of_the_mean_size": 0.5, "mean_absolute_difference_in_changes_between_members_as_percent_of_their_mean_size": 26.6}, "CCSD(T) against ωB97M-V": {"on_each_member's_sign": {"agree": 3, "disagree": 0}, "on_each_pair's_order": {"agree": 3, "disagree": 0}, "mean_difference": -5.8, "mean_absolute_difference_as_percent_of_the_mean_size": 1.2, "mean_absolute_difference_in_changes_between_members_as_percent_of_their_mean_size": 21.5}, "ωB97M-V in C-PCM against ωB97M-V": {"on_each_member's_sign": {"agree": 3, "disagree": 0}, "on_each_pair's_order": {"agree": 3, "disagree": 0}, "mean_difference": -0.267, "mean_absolute_difference_as_percent_of_the_mean_size": 0.2, "mean_absolute_difference_in_changes_between_members_as_percent_of_their_mean_size": 17.7}}}]}